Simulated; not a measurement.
{"formula": "K8PbTe6", "space_group": "I-42m", "property": "relaxed structure and formation energy", "method": {"name": "r²SCAN+rVV10", "program": "our DFT code"}, "notes": ["A learned potential took the relaxation's first steps, and DFT finished it. No distortion of lower symmetry was looked for, except any that an order of spins or orbitals brings, so the crystal may be unstable against one.", "The hull is built from a list of measured and predicted phases of these elements, in the same method. Most of those were relaxed by a learned potential and then loosely by DFT, which in a few left the potential's cell as it was.", "Without spin–orbit coupling, which lowers free atoms of Tl, Pb, Bi and Po, the cohesive energy is too high.", "A label such as Te1 counts that element's sites, in the structure's order.", "The formation energy is relative to bcc K, fcc Pb and trigonal Te.", "Our list of phases has no other structure of this formula, so none was compared."], "values": {"formation_energy_eV_per_atom": -1.088, "energy_above_hull_meV_per_atom": 0, "cohesive_energy_eV_per_atom": 2.79, "band_gap_eV": 0.0, "states_at_fermi_level_per_eV_per_atom": null, "unenhanced_sommerfeld_coefficient_mJ_per_K2_per_mol_of_atoms": null, "density_g_per_cm3": 3.88, "volume_Å3_per_atom": 36.67, "magnetic_order": "none", "formation_energy_with_spin_orbit_eV_per_atom": -1.076, "band_gap_with_spin_orbit_eV": 0.0, "states_at_fermi_level_with_spin_orbit_per_eV_per_atom": null, "dimensions_of_bonding": 3, "is_polar": false, "nearest_neighbours_Å": {"Te–Te": 3.1, "Pb–Te": 3.19, "K–Te": 3.54}, "neighbours": {"K": "6 Te at 3.54 to 3.65 Å and 1 K at 3.56 Å", "Pb": "4 Te at 3.19 Å [PbTe₄ tetrahedron, angles 102 to 126°]", "Te1": "2 Te at 3.10 Å (180° apart) and 8 K (4 at 3.54 and 4 at 3.59 Å)", "Te2": "1 Pb at 3.19 Å and 8 K (2 at 3.57, 2 at 3.58 and 4 at 3.65 Å)"}, "lowest_mixture_of_other_formulas": [{"formula": "K5Te3", "space_group": "I4/m", "share_of_atoms": 0.8, "formation_energy_eV_per_atom": -1.177, "structure_is_from": "the Materials Project"}, {"formula": "PbTe", "space_group": "Fm-3m", "share_of_atoms": 0.133, "formation_energy_eV_per_atom": -0.489, "structure_is_from": "the Materials Project"}, {"formula": "K2Te2", "space_group": "Pbam", "share_of_atoms": 0.067, "formation_energy_eV_per_atom": -1.014, "structure_is_by_analogy": true}], "energy_above_that_mixture_meV_per_atom": -14}, "structure": {"cell": {"a": 13.326, "c": 6.194}, "sites": [["K", "16j", 0.0862, 0.2749, 0.2601], ["Pb", "2a", 0, 0, 0], ["Te", "4c", 0, 0.5, 0], ["Te", "8i", 0.1506, 0.1506, 0.7662]], "relaxed_in": "r²SCAN+rVV10", "before_relaxation": {"source": "a guess, made by putting other elements into another crystal's structure, and relaxing or resizing it with learned potentials", "space_group": "I-42m", "cell": {"a": 13.401, "c": 6.228}, "sites": [["K", "16j", 0.0857, 0.2762, 0.2618], ["Pb", "2a", 0, 0, 0], ["Te", "4c", 0, 0.5, 0], ["Te", "8i", 0.1514, 0.1514, 0.767]]}}, "notes_on_the_results": {"notes": ["The values with spin–orbit coupling rest on a further run, with no atom moved. All the others leave it out. In our tests on six compounds, our DFT code and VASP differed by 0.01 eV per atom on average in the coupling's effect on the formation energy. Its states at the Fermi level have no value with spin–orbit coupling, since the further runs, on their own k-points, don't agree well enough with the ground state.", "The relaxed crystal is itself among the listed phases, one built by analogy with a form of K₈CaTe₆.", "No moments survive from a start with parallel spins.", "No value is given for the states at the Fermi level or the Sommerfeld coefficient, since the k-mesh may be too coarse for them."], "on_the_method": {"known_error": "On compounds with a large volume per atom in our tests, it missed measured formation enthalpies by 0.06 eV per atom and volumes by 1.7% on average. Its competing phases and elements may have used any of our builds. Put on one zero, their energies agreed within 0.13 meV per atom in nine of ten, but about one magnetic run in fifty ended in another state."}}, "run_times": {"relaxation_and_ground_state": ["The learned potential PET-MAD, first guess at the structure, which DFT may not use (15 atoms): 10 s on 4 vCPUs (AMD EPYC).", "Our DFT code, r²SCAN+rVV10 single point, 2 runs (15 atoms): 32 s (81 k-points, light settings) and 57 s (24 k-points, spin-polarised) on 4 vCPUs (Intel Xeon).", "Our DFT code, r²SCAN+rVV10 single point (15 atoms, 81 k-points, spin-polarised, light settings): 19 s on 16 vCPUs (Intel Xeon).", "Our DFT code, r²SCAN+rVV10 relaxation, 2 runs (15 atoms): 32 s (160 k-points, 5 steps) and 34 s (81 k-points, 6 steps) on 16 vCPUs (Intel Xeon).", "Our DFT code, r²SCAN+rVV10 single point with band energies (15 atoms, 81 k-points, bands at 67 k-points): 16 s on 16 vCPUs (AMD EPYC).", "Our DFT code, r²SCAN+rVV10 single point with density of states (15 atoms, 45 k-points, 360-point k-mesh for the density of states): 27 s on 16 vCPUs (Intel Xeon).", "Our DFT code, r²SCAN+rVV10+SOC single point with density of states (15 atoms, 45 k-points, 360-point k-mesh for the density of states): 76 s on 16 vCPUs (Intel Xeon).", "Together these used 61 vCPU-minutes."]}}